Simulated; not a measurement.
{"formula": "HfTa6Mo2", "space_group": "C2/m", "property": "relaxed structure and formation energy", "method": {"name": "r²SCAN", "program": "dft", "known_error": "On alloys and other crystals with few anions or none in our tests, it missed measured formation enthalpies by 0.05 eV per atom and volumes by 1.5% on average. Its competing phases and elements may have used any of our builds. Put on one zero, their energies agreed within 0.13 meV per atom in nine of ten, but about one magnetic run in fifty ended in another state."}, "notes": ["A learned potential took the relaxation's first steps, and DFT finished it. No distortion of lower symmetry was looked for, except any that an order of spins or orbitals brings, so the crystal may be unstable against one.", "The values with spin–orbit coupling rest on a further run, with no atom moved. All the others leave it out.", "The hull is built from a list of measured and predicted phases of these elements, in the same method. Most of those were relaxed by a learned potential and then loosely by DFT, which in a few left the potential's cell as it was.", "In our tests the cohesive energies of 22 transition metals missed by 0.4 eV per atom on average, and a compound carries its elements' errors in proportion.", "The states at the Fermi level are averaged over about 0.1 eV.", "A label such as Ta1 counts that element's sites, in the structure's order.", "The formation energy is relative to hcp Hf, bcc Ta and bcc Mo.", "Our list of phases has no other structure of this formula, so none was compared."], "structure": {"cell": {"a": 10.448, "b": 3.252, "c": 9.979, "beta": 108.66}, "sites": [["Hf", "2a", 0, 0, 0], ["Ta", "4i", 0.0091, 0, 0.3324], ["Ta", "4i", 0.3212, 0, 0.1196], ["Ta", "4i", 0.3309, 0, 0.4357], ["Mo", "4i", 0.3311, 0, 0.7718]], "relaxed_in": "r²SCAN", "before_relaxation": {"source": "a calculated one from the Alexandria database", "space_group": "C2/m", "cell": {"a": 10.495, "b": 3.264, "c": 10.011, "beta": 108.83}, "sites": [["Hf", "2a", 0, 0, 0], ["Ta", "4i", 0.0079, 0, 0.3322], ["Ta", "4i", 0.3216, 0, 0.1188], ["Ta", "4i", 0.3309, 0, 0.4362], ["Mo", "4i", 0.3315, 0, 0.7718]]}}, "values": {"formation_energy_eV_per_atom": -0.084, "energy_above_hull_meV_per_atom": 27, "cohesive_energy_eV_per_atom": 7.35, "band_gap_eV": 0.0, "states_at_fermi_level_per_eV_per_atom": 0.94, "unenhanced_sommerfeld_coefficient_mJ_per_K2_per_mol_of_atoms": 2.22, "density_g_per_cm3": 15.05, "volume_Å3_per_atom": 17.85, "magnetic_order": "none", "formation_energy_with_spin_orbit_eV_per_atom": -0.089, "band_gap_with_spin_orbit_eV": 0.0, "states_at_fermi_level_with_spin_orbit_per_eV_per_atom": 0.95, "dimensions_of_bonding": 3, "is_polar": false, "nearest_neighbours_Å": {"Ta–Mo": 2.73, "Hf–Mo": 2.89}, "neighbours": {"Hf": "4 Mo at 2.89 Å, 8 Ta (4 at 3.00, 2 at 3.18 and 2 at 3.29 Å) and 2 Hf at 3.25 Å", "Ta1": "3 Mo (2 at 2.76 and 1 at 3.37 Å), 10 Ta at 2.88 to 3.41 Å and 1 Hf at 3.29 Å", "Ta2": "4 Mo (2 at 2.73, 1 at 3.44 and 1 at 3.50 Å), 7 Ta at 2.88 to 3.25 Å and 3 Hf (2 at 3.00 and 1 at 3.18 Å)", "Ta3": "3 Mo (2 at 2.75 and 1 at 3.35 Å) and 11 Ta at 2.88 to 3.35 Å", "Mo": "10 Ta (6 at 2.73 to 2.76 and 4 at 3.35 to 3.50 Å), 2 Hf at 2.89 Å and 2 Mo at 3.25 Å"}, "lowest_mixture_of_other_formulas": [{"formula": "Ta5Mo2", "space_group": "C2/m", "share_of_atoms": 0.778, "formation_energy_eV_per_atom": -0.141, "structure_is_from": "Alexandria"}, {"formula": "Ta", "space_group": "P-42_1m", "share_of_atoms": 0.111, "formation_energy_eV_per_atom": -0.01, "lies_below_the_elements_reference": true, "structure_is_from": "the Materials Project"}, {"formula": "Hf", "share_of_atoms": 0.111}], "energy_above_that_mixture_meV_per_atom": 27}, "notes_on_the_results": {"notes": ["The relaxed crystal is itself among the listed phases, one from Alexandria.", "No lower state came from starting with parallel or opposed spins."]}, "run_times": {"relaxation_and_ground_state": ["The learned potential PET-MAD, first guess at the structure, which DFT may not use (9 atoms): 11 s on 4 vCPUs (AMD EPYC).", "r²SCAN single point, 2 runs (9 atoms): 15 s (225 k-points, light settings) and 20 s (80 k-points, spin-polarised) on 4 vCPUs (AMD EPYC).", "r²SCAN single point, 18 runs (9 atoms): from 7 s to 14 s (both of those: 225 k-points, spin-polarised, light settings) on 16 vCPUs (AMD EPYC), summing to 3.1 min.", "r²SCAN relaxation, 2 runs (9 atoms): 17 s (240 k-points, 6 steps) and 21 s (576 k-points, 5 steps) on 16 vCPUs (AMD EPYC).", "r²SCAN single point with band energies (9 atoms, 288 k-points, bands at 420 k-points): 19 s on 16 vCPUs (AMD EPYC).", "r²SCAN single point with density of states (9 atoms, 135 k-points, 1,080-point k-mesh for the density of states): 16 s on 16 vCPUs (AMD EPYC).", "r²SCAN+SOC single point with density of states (9 atoms, 135 k-points, 1,080-point k-mesh for the density of states): 40 s on 16 vCPUs (AMD EPYC).", "Together these used 83 vCPU-minutes."]}}